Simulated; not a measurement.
{"formula": "Ba3GeAs", "space_group": "P2_1/m", "property": "band gap", "method": {"name": "HSE06, without phonons or spin–orbit coupling", "program": "dft", "known_error": "In our tests HSE06 closed several narrow gaps, of up to 0.3 eV, and an optical one of 0.75 eV. A zero can also be false where the real crystal has a lower symmetry."}, "caution": "The crystal's structure or ground state is in some doubt; see the notes after the results.", "structure": {"cell": {"a": 9.122, "b": 4.685, "c": 9.234, "beta": 93.3}, "sites": [["Ba", "2e", 0.0871, 0.25, 0.2119], ["Ba", "2e", 0.347, 0.25, 0.8729], ["Ba", "2e", 0.6814, 0.25, 0.531], ["Ge", "2e", 0.0556, 0.25, 0.5658], ["As", "2e", 0.4478, 0.25, 0.2395]], "relaxed_in": "r²SCAN+rVV10", "starting_structure": "a calculated one from the Alexandria database"}, "values": {"band_gap_eV": 0.0}, "ground_state": {"method": "r²SCAN+rVV10", "program": "dft", "energy_above_hull_meV_per_atom": 93, "band_gap_eV": 0.0, "magnetic_order": "ferromagnetic", "kind_of_order_is_decided_in_this_method": false}, "notes_on_the_results": {"notes": ["Neither spin has a gap at the Fermi level in HSE06.", "The remaining notes are on the crystal's structure and ground state.", "The magnetic order is undecided, since a rougher run with opposed spins, which are slight within the atomic spheres, ended near or below parallel spins and wasn't followed up. DFT often gives a metal weak moments that the real one lacks, so this one's may not be real."]}, "run_times": {"this_property": ["HSE06 single point with band energies (10 atoms, 48 k-points, bands at 7 k-points, spin-polarised): 52 s on 32 vCPUs (AMD EPYC)."]}}